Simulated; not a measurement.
{"formula": "NbIBr3Cl", "space_group": "P-1", "property": "electric field gradients and quadrupole couplings", "method": {"name": "r²SCAN+rVV10", "program": "dft", "known_error": "In our tests on 74 crystals, 83 quadrupole couplings of various elements lay typically 10% from the measured ones, and within 25% four times in five, though small ones can be far off."}, "notes": ["The gradients are for atoms at rest. Vzz is the tensor's principal value of largest size. A coupling is the size of eQVzz/h, for the isotope's tabulated quadrupole moment Q (Stone, IAEA, INDC(NDS)-0833, 2021). A site's number counts its element's sites in the structure's order.", "Spin–orbit coupling is left out, which can move the gradients at and beside I. In our tests it moved some heavy elements' by next to nothing, and Bi's in Bi₂Se₃ by over half.", "The remaining notes are on the crystal's structure and ground state.", "With spin–orbit coupling a gap in r²SCAN+rVV10 is usually too narrow, so it needn't be nearer the real one than the gap without."], "caution": "Some of these results are doubtful; see the notes after them.", "structure": {"cell": {"a": 6.475, "b": 7.057, "c": 9.781, "alpha": 107.99, "beta": 91.71, "gamma": 113.83}, "sites": [["Nb", "2i", 0.0988, 0.2171, 0.2164], ["I", "2i", 0.4652, 0.597, 0.3348], ["Br", "2i", 0.0817, 0.8127, 0.5716], ["Br", "2i", 0.1329, 0.6193, 0.8632], ["Br", "2i", 0.2458, 0.179, 0.9557], ["Cl", "2i", 0.2861, 0.0059, 0.2427]], "relaxed_in": "r²SCAN+rVV10", "starting_structure": "a calculated one from the Open Quantum Materials Database"}, "values": {"sites": {"Nb": {"Vzz_1e21_V_per_m2": -9.56, "asymmetry": 0.31, "isotope": "93Nb", "quadrupole_coupling_size_MHz": 73.9, "highest_NQR_line_MHz": 12.2}, "I": {"Vzz_1e21_V_per_m2": 23.3, "asymmetry": 0.83, "isotope": "127I", "quadrupole_coupling_size_MHz": 388, "highest_NQR_line_MHz": 106}, "Br1": {"Vzz_1e21_V_per_m2": 15.4, "asymmetry": 0.86, "isotope": "79Br", "quadrupole_coupling_size_MHz": 115, "highest_NQR_line_MHz": 64.1}, "Br2": {"Vzz_1e21_V_per_m2": 14.4, "asymmetry": 0.11, "isotope": "79Br", "quadrupole_coupling_size_MHz": 107, "highest_NQR_line_MHz": 53.8}, "Br3": {"Vzz_1e21_V_per_m2": -28.0, "asymmetry": 0.24, "isotope": "79Br", "quadrupole_coupling_size_MHz": 209, "highest_NQR_line_MHz": 106}, "Cl": {"Vzz_1e21_V_per_m2": 7.11, "asymmetry": 0.07, "Vzz_axis": "towards a neighbouring Nb", "isotope": "35Cl", "quadrupole_coupling_size_MHz": 14.1, "highest_NQR_line_MHz": 7.03}}}, "ground_state": {"method": "r²SCAN+rVV10", "program": "dft", "energy_above_hull_meV_per_atom": 9, "magnetic_order": "none"}, "notes_on_the_results": {"notes": ["By Löwdin's projections, Cl's p orbital along the axis of Vzz holds 1.70 electrons, and the two across it 1.81 each on average. These counts move charge from anions to cations, so they compare only between sites with like neighbours, and to about 0.03 electron. In our tests an imbalance of under 0.2 electron followed the gradient poorly.", "Where the asymmetry is near 1, Vzz's sign and axis say little.", "The remaining notes are on the crystal's structure and ground state.", "In our tests on crystals of molecules, so narrow a gap in r²SCAN+rVV10 was typically 25 to 40% narrower than HSE06's."]}, "run_times": {"this_property": ["r²SCAN+rVV10 single point with electric field gradients (12 atoms, 120 k-points): 20 s on 16 vCPUs (Intel Xeon).", "r²SCAN+rVV10 single point (12 atoms, 120 k-points): 29 s on 16 vCPUs (Intel Xeon).", "Together these used 13 vCPU-minutes."]}}